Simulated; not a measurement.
{"film": "amorphous InGaZnO₄", "defect": "an oxygen vacancy", "method": "Plane-wave PAW DFT in VASP 6.6.1, with the potentials In_d, Ga_d_GW, Zn, O and H, at 450 eV, in a periodic amorphous cell of about 72 metal atoms, made self-consistent at the one k-point (¼, ¼, ¼). Each run begins with a rough one in PBEsol, which in a charged cell gives a BRMIX warning, as it starts from neutral atoms. Every run is a single point at a structure that r²SCAN relaxed in our DFT code, in a cell that a learned potential had quenched. A defect's structure is a minimum from a search about one site. It needn't be the lowest there, nor its charge the stable one. The cell has one defect for about 100 O, and a uniform background cancels any charge. Its O are matched to the perfect film's by the least movement, which also names any vacant site, and a distance from the defect is from the nearest of that site and its H. The O K edge is the absorption of X-rays by one O's 1s electron, in the dipole approximation, as the mean of three polarisations. The cell is made self-consistent, without spin, with a whole 1s electron or half of one taken from that O and from the cell, in the meta-GGA r²SCAN or LAK. With that density held, the empty levels are found at four special k-points. A line's energy is its level, plus the cost in total energy of the whole hole in the same functional, plus one constant for each method, which puts crystalline ZnO's highest peak at 537.6 eV, the median of seven published spectra, which span 1.1 eV. Lines are Gaussians, 1 eV wide at half height, and there are no vibrations or excitations of a second electron. Everything is for 528 to 548 eV. The edge is where the cross-section first reaches 0.25 Mb, the mean energy is weighted by it, and a peak is a maximum that stands out by 3% of the highest. An initial-state shift is the depth of r²SCAN's 1s level with no hole, less the mean in the perfect cell. For that, the levels of the half of the atoms that lie furthest from the defect are aligned with the perfect cell's. The O is the hydroxyl's, or at a vacancy the one within 4 Å whose level the vacancy changes most, up or down. It's compared with the O at the same site of the perfect film. A film's spectrum would be the mean over all its O. The initial-state shifts aren't corrected for the charged defect's periodic images or background. In, Ga and Zn count as bonded to O within 2.65, 2.35 and 2.5 Å, and to H within 2.45, 2.2 and 2.25, and H to O within 1.3.", "film's_making": "The film is modelled by 8 cubic, periodic and stoichiometric cells of 168 atoms, with no surface and no hydrogen of their own. A learned potential cooled each from a melt, at 10 K/ps from 1,900 to 700 K, at no pressure. r²SCAN relaxed the cells to zero pressure, though a cube keeps a shear stress of about 1 GPa, and aged them: it put a vacancy (neutral, and +2) or a proton at each O, or a hydride beside each metal atom, relaxed, undid that and relaxed again, and kept any form that was over 0.04 eV lower with no O–O or metal–metal bond. A wider search can still find lower ones. A sputtered or ALD film isn't made so, and its structure may differ.", "known_errors": "At three sites in r²SCAN with a whole hole, a 3×3×3 mesh in place of the four k-points changed the cross-section by 1% on average, and moved the edge and peaks by at most 0.1 eV, though a faint peak can come or go. No larger cell was tried, and no second code has repeated a spectrum.", "lab_check": "Six measured peaks of crystalline β-Ga₂O₃, In₂O₃ and Mg(OH)₂ were compared with our nearest ones. On the scale that we had fixed beforehand, from the highest peaks of ZnO and MgO, r²SCAN's with a whole hole were 1.0 eV off on average, or 30% of the peaks' spacing, which misses our bar of 15%. That matched different peaks of MgO, so after seeing the spectra we set the scale here on ZnO alone. On it the miss is 0.5 eV (15%) with a whole hole in either functional, which is no fresh test. Half a hole does as well on the oxides, but gives no separate first peak in the hydroxide. The heights weren't checked, and we found no measured spectrum of a film like these or of a defect.", "series": "O K edges: oxygen vacancies in amorphous InGaZnO₄", "cell": {"name": "cell 1, site 162", "atoms_with_no_defect": "In24 Ga24 Zn24 O96", "side_Å": 12.93, "film's_density_g/cm³": 5.84}, "charge": "+2", "metals_about_the_vacant_site_in_the_perfect_film": "In2Zn", "atoms_within_4_Å_of_the_defect_or_described_below,_by_their_numbers_in_this_cell,_xyz_in_Å": "the vacant site: 0.00 0.00 0.00; In 9: 0.78 -1.30 -1.25; In 1: -0.77 1.56 -1.20; O 121: -1.92 0.83 0.37; O 134: 0.85 0.51 -2.12; O 116: -0.11 -2.56 0.02; O 147: 0.37 2.70 0.19; Zn 52: -1.84 0.18 2.14; O 107: -1.50 -1.76 2.45; O 161: 2.54 -2.24 -0.63; Zn 63: -0.71 2.92 1.71; O 126: -0.73 1.45 3.16; Ga 24: -1.37 -3.10 1.22; O 79: -2.50 1.20 -2.36; O 139: 1.12 -0.67 3.54; O 152: 0.64 -2.02 -3.14; Zn 56: -3.47 1.83 -0.10; O 104: -0.07 3.12 -2.39; Zn 55: 1.43 -3.65 0.56", "about_this_form": ["The perfect film here is a lower form of the cell, to which the search for this defect led.", "The film doesn't go back once this defect is undone, so its changes include a lasting rearrangement."], "O": "atom 116", "is": "the most changed O within 4 Å", "neighbours_(and_how_many_O_each_metal_has)": "Ga at 1.81 Å (4 O), Zn at 1.96 Å (4 O), In at 2.00 Å (4 O)", "from_the_defect_Å": 2.56, "in_the_perfect_film": "Ga at 1.80 Å (4 O), Zn at 1.93 Å (4 O), In at 2.09 Å (5 O)", "moved_from_there_Å": 0.49, "initial-state_shift_in_r²SCAN_eV": 0.13, "of_which_the_change_from_the_perfect_film_eV": 0.65, "absorption_in_the_perfect_film": {"cross-section_in_Mb_at_every_0.5_eV_from_528_eV": {"r²SCAN, whole hole": "0.00 0.00 0.00 0.00 0.00 0.01 0.05 0.14 0.29 0.44 0.54 0.62 0.72 0.81 0.85 0.80 0.70 0.69 0.80 0.98 1.00 0.94 0.88 0.80 0.67 0.57 0.53 0.51 0.45 0.34 0.28 0.28 0.29 0.32 0.36 0.37 0.35 0.34 0.35 0.32 0.31", "r²SCAN, half a hole": "0.00 0.00 0.00 0.00 0.01 0.03 0.08 0.17 0.29 0.38 0.47 0.54 0.63 0.73 0.80 0.81 0.74 0.73 0.87 1.02 1.07 1.11 1.15 1.06 0.91 0.82 0.80 0.74 0.57 0.43 0.39 0.38 0.39 0.43 0.45 0.43 0.41 0.40 0.37 0.35 0.36", "LAK, whole hole": "0.00 0.00 0.00 0.00 0.00 0.02 0.06 0.16 0.32 0.45 0.52 0.59 0.68 0.80 0.85 0.77 0.67 0.67 0.81 0.96 0.95 0.88 0.82 0.76 0.65 0.56 0.52 0.50 0.44 0.33 0.28 0.27 0.29 0.33 0.37 0.38 0.34 0.34 0.34 0.32 0.31"}, "peaks_in_eV_(and_Mb)": {"r²SCAN, whole hole": "535.0 (0.85), 537.8 (1.01), 545.3 (0.37)", "r²SCAN, half a hole": "535.2 (0.81), 538.9 (1.15), 545.0 (0.45)", "LAK, whole hole": "534.9 (0.85), 537.7 (0.97), 545.2 (0.38)"}, "edge_eV": {"r²SCAN, whole hole": 531.89, "r²SCAN, half a hole": 531.82, "LAK, whole hole": 531.8}, "mean_energy_eV": {"r²SCAN, whole hole": 538.69, "r²SCAN, half a hole": 539.09, "LAK, whole hole": 538.68}}, "absorption_with_the_defect": {"cross-section_in_Mb_at_every_0.5_eV_from_528_eV": {"r²SCAN, whole hole": "0.00 0.00 0.00 0.00 0.01 0.08 0.23 0.30 0.32 0.37 0.41 0.45 0.53 0.65 0.78 0.84 0.88 0.94 0.93 0.83 0.75 0.73 0.75 0.74 0.66 0.57 0.53 0.53 0.50 0.44 0.38 0.33 0.32 0.36 0.38 0.34 0.28 0.26 0.28 0.32 0.34", "r²SCAN, half a hole": "0.00 0.00 0.00 0.00 0.02 0.10 0.25 0.38 0.42 0.38 0.35 0.38 0.46 0.59 0.71 0.76 0.84 1.00 1.02 0.94 0.92 0.90 0.93 0.95 0.89 0.79 0.72 0.70 0.65 0.57 0.48 0.42 0.45 0.48 0.46 0.37 0.32 0.32 0.35 0.36 0.37", "LAK, whole hole": "0.00 0.00 0.00 0.00 0.03 0.15 0.27 0.27 0.30 0.37 0.42 0.45 0.53 0.64 0.74 0.81 0.89 0.94 0.88 0.78 0.71 0.70 0.73 0.71 0.64 0.55 0.50 0.49 0.46 0.40 0.36 0.33 0.33 0.38 0.38 0.33 0.28 0.26 0.28 0.32 0.34"}, "peaks_in_eV_(and_Mb)": {"r²SCAN, whole hole": "536.7 (0.94), 544.9 (0.39)", "r²SCAN, half a hole": "531.9 (0.42), 536.8 (1.04), 539.4 (0.95), 544.6 (0.48)", "LAK, whole hole": "536.4 (0.94), 539.1 (0.73), 544.7 (0.39)"}, "edge_eV": {"r²SCAN, whole hole": 531.07, "r²SCAN, half a hole": 531.01, "LAK, whole hole": 530.84}, "mean_energy_eV": {"r²SCAN, whole hole": 538.65, "r²SCAN, half a hole": 539.0, "LAK, whole hole": 538.59}}, "change_from_the_perfect_film_eV": {"edge": {"r²SCAN, whole hole": -0.83, "r²SCAN, half a hole": -0.81, "LAK, whole hole": -0.96}, "mean energy": {"r²SCAN, whole hole": -0.04, "r²SCAN, half a hole": -0.09, "LAK, whole hole": -0.09}}, "run_times": ["r²SCAN ground state, with core levels and field gradients, in VASP, 2 runs (167 to 168 atoms): 587 to 663 s each on 16 vCPUs (Intel Xeon).", "r²SCAN single point with a core hole, and its absorption at that density, in VASP, 2 runs (167 to 168 atoms): 1,520 to 2,972 s each on 16 vCPUs (Intel Xeon).", "r²SCAN single point with half a core hole, and its absorption at that density, in VASP, 2 runs (167 to 168 atoms): 1,901 to 2,198 s each on 16 vCPUs (AMD EPYC, Intel Xeon).", "LAK single point with a core hole, and its absorption at that density, in VASP, 2 runs (167 to 168 atoms): 2,371 to 2,931 s each on 16 vCPUs (AMD EPYC, Intel Xeon).", "LAK ground state, with core levels and field gradients, in VASP, 2 runs (167 to 168 atoms): 703 to 1,121 s each on 16 vCPUs (AMD EPYC, Intel Xeon)."]}